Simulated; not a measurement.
{"formula": "Cs2AgCaF6", "space_group": "P4/mmm", "property": "magnetic ground state among collinear orders", "method": {"name": "r²SCAN", "program": "dft", "known_error": "On oxides and halides that come out as metals without a U in our tests, it told rightly whether a magnet has a net moment or is an antiferromagnet in 25 of 44, and gave moments to 32 of 38 that have no magnetic order. Its competing phases and elements may have used any of our builds. Put on one zero, their energies agreed within 0.13 meV per atom in nine of ten, but about one magnetic run in fifty ended in another state."}, "notes": ["The moments are spins alone, and a site's is that within a sphere whose radius is about 0.4 of its atom's shortest bond.", "A label such as F2 counts that element's sites, in the structure's order.", "Without a U, r²SCAN can turn an insulating oxide or halide with moments into a metal.", "r²SCAN can give a metal moments that are too large, or that the real one lacks, and can choose the wrong order."], "caution": "Some of these results are doubtful; see the notes after them.", "values": {"magnetic_order": "antiferromagnetic", "kind_of_order_is_decided_in_this_method": false, "net_moment_μB_per_formula_unit": 0.0, "site_moments_μB": {"Ag": [0.55, -0.55], "F2": [0.13, -0.13], "F3": [0.08, -0.08]}, "list_of_orders": [{"order": "spins opposed in 1/4 of the Ag–Ag pairs at 4.49 Å and none at 8.89 Å", "energy_meV_per_magnetic_atom": -3.0}, {"order": "the ground state's order (spins opposed in none of the Ag–Ag pairs at 4.49 Å and all at 8.89 Å)", "energy_meV_per_magnetic_atom": -0.9}, {"order": "parallel spins", "energy_meV_per_magnetic_atom": 0}, {"order": "spins opposed in none of the Ag–Ag pairs at 4.49 Å and half at 8.89 Å", "energy_meV_per_magnetic_atom": 0.4}, {"order": "spins opposed in all of the Ag–Ag pairs at 4.49 Å and none at 8.89 Å (0.2 μB on Ag)", "energy_meV_per_magnetic_atom": 55}]}, "structure": {"cell": {"a": 4.494, "c": 8.888}, "sites": [["Cs", "2g", 0, 0, 0.2416], ["Ag", "1c", 0.5, 0.5, 0], ["Ca", "1d", 0.5, 0.5, 0.5], ["F", "2e", 0, 0.5, 0.5], ["F", "2f", 0, 0.5, 0], ["F", "2h", 0.5, 0.5, 0.2445]], "relaxed_in": "r²SCAN", "starting_structure": "a calculated one from the Alexandria database"}, "ground_state": {"method": "r²SCAN", "program": "dft", "energy_above_hull_meV_per_atom": 19}, "notes_on_the_results": {"notes": ["By their coarse meshes of k-points, the list's energies can be several meV off.", "The magnetic order is undecided, since the lowest states are too close to rank with confidence. One of them has a net moment of 1.0 μB per formula unit, and the values are for another. Spins are parallel out to 6.36 Å, and opposed in all of the Ag–Ag pairs at 8.89 Å and in none at 8.99 Å. The spins form alternating (001) layers, 8.9 Å apart. The pairs that F bridges at over 140° are Ag–F–Ag at 4.49 Å (180°), all parallel.", "This is the lowest state found from nine collinear starts. The list's distances and energies, per Ag, are from rougher runs with fewer k-points, on the structure relaxed from parallel spins. With the full k-points, and relaxed only where that promised a gain, this state lies 0.4 meV per Ag below parallel spins. Relaxing this order promised next to no gain, so its structure is the one to which the parallel start relaxed. The order that is lowest in the list ends 2.9 meV per Ag above this one. The list leaves out further states, from +30 up.", "The Ag ions lie on a symmetry axis and, by a rough count from the net moment, may have their d level partly filled, and no run started from a Jahn–Teller distortion that alternates from ion to ion. So r²SCAN could have missed a gap that needs such a distortion, or an order of the orbitals or charges."]}}